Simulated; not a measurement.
{"formula": "MnIn2SbSe6", "space_group": "C2/c", "property": "Mössbauer parameters", "of": {"nucleus": "121Sb"}, "method": {"name": "r²SCAN+rVV10", "program": "dft", "known_error": "In our tests its isomer shifts missed 16 measured ones by 0.5 mm/s on average, and its quadrupole couplings missed 83 measured ones of various elements, three of them Sb's, by 10% in the median."}, "notes": ["The parameters are for atoms at rest. Velocities are for the γ ray of 37.13 keV. The coupling is eQVzz, for the ground level's tabulated quadrupole moment Q of −543 mb (Stone, IAEA, INDC(NDS)-0833, 2021).", "The hyperfine field rests on the calculated magnetic order, leaves out its orbital and dipolar parts, and isn't given as a value. At Sb in Pd₂MnSb it was 15% too large (Phys. Rev. C 13, OSTI 7362589).", "The isomer shift is against InSb, from the density at the nucleus by a straight line that is fitted to the measured shifts of 16 sites. In our tests that line put InSb itself at +0.47 mm/s, and not at zero. How well it ranks similar crystals hasn't been tested.", "Spin–orbit coupling is left out, which can move the gradients at and beside In and Sb. In our tests it moved some heavy elements' by next to nothing, and Bi's in Bi₂Se₃ by over half.", "The gradients are those of the magnetic state, whose order, uneven filling of the orbitals or slight distortion can give a site a gradient or an asymmetry that the structure's symmetry forbids.", "The remaining notes are on the crystal's structure and ground state.", "Without a U, r²SCAN+rVV10 can turn an insulating sulfide or selenide with moments into a metal, as r²SCAN did GaV₄S₈ in our tests, though most such metals had no gap in HSE06 either.", "r²SCAN+rVV10 can give a metal moments that are too large, or that the real one lacks, and can choose the wrong order."], "structure": {"cell": {"a": 12.813, "b": 12.193, "c": 6.955, "beta": 101.28}, "sites": [["Mn", "4e", 0, 0.2431, 0.25], ["In", "8f", 0.1727, 0.09, 0.7939], ["Sb", "4e", 0, 0.5962, 0.25], ["Se", "8f", 0.116, 0.4032, 0.1403], ["Se", "8f", 0.1249, 0.2635, 0.5817], ["Se", "8f", 0.1306, 0.1011, 0.1408]], "relaxed_in": "r²SCAN+rVV10", "starting_structure": "a calculated one from the Alexandria database"}, "values": {"sites": {"Sb": {"isomer_shift_mm_per_s": -7.11, "quadrupole_coupling_mm_per_s": -0.55, "Vzz_1e21_V_per_m2": 1.26, "asymmetry": 0.32, "Vzz_axis": "at 71° to its shortest bond (to Se)", "contact_hyperfine_field_T": null}}}, "ground_state": {"method": "r²SCAN+rVV10", "program": "dft", "energy_above_hull_meV_per_atom": 89, "magnetic_order": "ferromagnetic"}, "notes_on_the_results": {"notes": ["At Sb the calculation gives a contact hyperfine field of −69.8 T, counted as positive along the crystal's net spin moment.", "By Löwdin's projections, Sb's valence shell holds 1.89 s and 2.42 p electrons, of which the p orbital along the axis of Vzz holds 0.80 electrons, and the two across it 0.81 each on average. These counts move charge from anions to cations, so they compare only between sites with like neighbours, and to about 0.03 electron. In our tests an imbalance of under 0.2 electron followed the gradient poorly. In a few test crystals an s electron was worth about −19 mm/s of shift, and a p electron +1."]}, "run_times": {"this_property": ["r²SCAN+rVV10 single point with electric field gradients, 2 runs (20 atoms, spin-polarised): 82 s (196 k-points) and 3.7 min (405 k-points) on 16 vCPUs (AMD EPYC).", "r²SCAN+rVV10 single point (20 atoms, 192 k-points, spin-polarised): 4.8 min on 16 vCPUs (Intel Xeon).", "Together these used 2.6 vCPU-hours."]}}